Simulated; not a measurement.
{"formula": "ScCr2VO6", "space_group": "R3", "property": "phonon spectrum", "method": {"name": "harmonic phonons by finite displacements in r²SCAN+U", "program": "The DFT code for the forces and phonopy 4.13 for the interpolation, with our own scripts for the force constants and sums", "known_error": "In our tests of r²SCAN on magnetic insulators, mostly with a U, the highest optical frequency at Γ, without any longitudinal shift, was typically 1% from the measured one and at worst 35% (17 crystals), and the entropy, which lacks the spins' part, up to 22% too low (4)."}, "notes": ["The force constants are from frozen waves at 4 distinct wavevectors, on a superlattice that is at least 10 Å across.", "The LO–TO splitting is from Born charges and ε∞ found by perturbation theory with PBEsol+U, on the crystal as relaxed in PBEsol+U, with a U of 2.8 eV on Cr and 2.4 eV on V, so the longitudinal modes and the highest frequency are less sure than the rest.", "The optical frequencies at Γ are without the shift of the longitudinal modes.", "The sums over the modes are given whether or not the crystal survives to each temperature, and leave out anharmonicity, thermal expansion and the spins' part.", "The forces are those of its calculated ferrimagnetic order at 0 K.", "An instability between the calculated wavevectors could be missed, as could a weak one to a uniform strain.", "The Debye temperature is that of a Debye spectrum with the same mean frequency, and can lie far from the usual one, which rests on the sound waves.", "The dispersion's lines are in the reciprocal axes of the conventional cell, and run from Γ up to the wave that doubles the primitive cell. A point with * is interpolated, which is least sure for the lowest branches, and can make a real mode imaginary. At ζ = 0 the longitudinal modes have their shift for that direction.", "Wavevectors q are in the reciprocal axes of the conventional cell.", "The remaining notes are on the crystal's structure and ground state.", "In our tests on oxides, the gap in r²SCAN with a U missed measured ones by 0.5 eV on average, and was about as often too wide as too narrow.", "r²SCAN+U can choose the wrong magnetic order, or give one to a crystal that really has none."], "values": {"has_imaginary_modes": false, "highest_frequency_cm-1": 705, "optical_frequencies_at_gamma_cm-1": [229, 262, 262, 280, 288, 288, 317, 317, 356, 356, 361, 384, 384, 403, 427, 450, 450, 490, 490, 492, 516, 564, 564, 582, 582, 616, 671], "highest_longitudinal_frequency_at_gamma_cm-1": 690, "frequencies_at_zone_boundary_cm-1": {"q = (0, 1/2, 1)": [144, 163, 187, 206, 213, 241, 244, 249, 272, 303, 321, 334, 351, 377, 388, 409, 414, 427, 436, 484, 488, 506, 526, 536, 543, 549, 609, 633, 654, 676], "q = (1/2, 0, 1/2)": [152, 161, 167, 176, 219, 227, 285, 300, 310, 313, 326, 342, 351, 359, 366, 376, 402, 418, 437, 445, 488, 510, 526, 538, 554, 560, 620, 636, 676, 686], "q = (0, 0, 3/2)": [163, 163, 171, 171, 200, 227, 288, 306, 306, 306, 326, 326, 353, 353, 387, 387, 395, 399, 447, 447, 492, 492, 566, 569, 569, 580, 580, 591, 679, 705]}, "dispersion_cm-1": {"(ζ, 0, 0)": {"ζ = 0": [0, 0, 0, 229, 262, 280, 283, 288, 289, 317, 317, 356, 358, 361, 384, 388, 403, 427, 450, 464, 490, 492, 516, 551, 564, 581, 582, 616, 671, 690], "ζ = 3/4*": [134, 138, 191, 206, 215, 227, 253, 285, 298, 319, 325, 345, 354, 358, 371, 385, 408, 424, 439, 462, 488, 497, 535, 551, 560, 567, 600, 620, 676, 686], "ζ = 3/2": [144, 163, 187, 206, 213, 241, 244, 249, 272, 303, 321, 334, 351, 377, 388, 409, 414, 427, 436, 484, 488, 506, 526, 536, 543, 549, 609, 633, 654, 676]}, "(ζ, ζ, 0)": {"ζ = 0": [0, 0, 0, 229, 262, 280, 283, 288, 289, 317, 317, 356, 358, 361, 384, 388, 403, 427, 450, 464, 490, 492, 516, 551, 564, 581, 582, 616, 671, 690], "ζ = 1/3*": [160, 168, 175, 185, 199, 226, 255, 274, 307, 320, 327, 343, 348, 365, 373, 390, 412, 427, 439, 458, 494, 508, 518, 534, 543, 551, 622, 639, 668, 675], "ζ = 1/2": [144, 163, 187, 206, 213, 241, 244, 249, 272, 303, 321, 334, 351, 377, 388, 409, 414, 427, 436, 484, 488, 506, 526, 536, 543, 549, 609, 633, 654, 676]}, "(0, 0, ζ)": {"ζ = 0": [0, 0, 0, 231, 262, 262, 288, 288, 291, 317, 317, 356, 356, 384, 384, 391, 404, 428, 450, 450, 490, 490, 511, 564, 564, 582, 582, 616, 664, 687], "ζ = 3/4*": [86, 95, 142, 226, 231, 231, 279, 285, 292, 331, 338, 353, 355, 356, 379, 386, 392, 423, 446, 449, 488, 496, 536, 562, 570, 581, 582, 606, 672, 697], "ζ = 3/2": [163, 163, 171, 171, 200, 227, 288, 306, 306, 306, 326, 326, 353, 353, 387, 387, 395, 399, 447, 447, 492, 492, 566, 569, 569, 580, 580, 591, 679, 705]}}, "density_of_states": {"bin_width_cm-1": 40, "percent_of_modes": [0, 0, 1, 4, 6, 7, 6, 8, 11, 10, 8, 5, 8, 10, 3, 6, 5, 2]}, "mean_frequency_cm-1": 396, "mean_frequency_by_element_cm-1": {"Sc": 286, "Cr": 311, "V": 285, "O": 462}, "debye_temperature_of_the_mean_frequency_K": 761, "widest_gap_cm-1": 11, "branch_groups": [{"branches": 28, "range_cm-1": [0, 643], "kinetic_energy_percent": {"O": 58, "Cr": 21, "Sc": 10, "V": 11}}, {"branches": 2, "range_cm-1": [654, 705], "kinetic_energy_percent": {"O": 88}}], "zero_point_energy_meV_per_atom": 73.7, "vibrational_free_energy_meV_per_atom": {"50 K": 74, "100 K": 73, "200 K": 68, "298 K": 56, "600 K": -15, "1000 K": -165}, "vibrational_entropy_J_per_K_mol_atoms": {"50 K": 0.3, "100 K": 2.1, "200 K": 8.4, "298 K": 14.8, "600 K": 29.5, "1000 K": 41.6}, "isochoric_heat_capacity_J_per_K_mol_atoms": {"50 K": 1.0, "100 K": 5.1, "200 K": 13.6, "298 K": 18.3, "600 K": 22.9, "1000 K": 24.2}, "isochoric_specific_heat_at_298_K_J_per_g_K": 0.618, "mean_on_site_force_constant_N_per_m": {"Sc": 257, "Cr": 342, "V": 281, "O": 220}, "rms_displacement_along_one_axis_at_298_K_Å": {"Sc": 0.062, "Cr": 0.054, "V": 0.057, "O": 0.067}, "rms_displacement_along_one_axis_at_0_K_Å": {"Sc": 0.04, "Cr": 0.035, "V": 0.037, "O": 0.051}, "rms_displacement_by_axis_at_298_K_Å": {"Sc": {"c": 0.064, "perpendicular to c": 0.061}, "Cr": {"c": 0.056, "perpendicular to c": 0.053}, "V": {"c": 0.059, "perpendicular to c": 0.057}, "O": {"c": 0.07, "perpendicular to c": 0.066}}}, "structure": {"cell": {"a": 5.085, "c": 13.76}, "sites": [["Sc", "3a", 0, 0, 0], ["Cr", "3a", 0, 0, 0.2044], ["Cr", "3a", 0, 0, 0.7087], ["V", "3a", 0, 0, 0.5074], ["O", "9b", 0.031, 0.353, 0.7785], ["O", "9b", 0.0475, 0.6888, 0.2761]], "relaxed_in": "r²SCAN+U (U = 1 eV on Cr and 1 eV on V)", "starting_structure": "a calculated one from the Alexandria database"}, "ground_state": {"method": "r²SCAN+U", "program": "dft", "energy_above_hull_meV_per_atom": 32, "magnetic_order": "ferrimagnetic"}, "notes_on_the_results": {"notes": ["The zone's boundary is listed only where a wave doubles the cell. The softest mode there has 31% of its kinetic energy on Cr, 28% on O, 23% on Sc and 18% on V. Sc moves furthest."]}, "run_times": {"this_property": ["r²SCAN+U single point (10 atoms, 6×6×6 k-mesh, spin-polarised): 25 s on 4 vCPUs (AMD EPYC).", "r²SCAN+U single point, 92 runs (spin-polarised): from 20 s (10 atoms, 6×6×6 k-mesh) to 47 s (20 atoms, 108 k-points) on 16 vCPUs (AMD EPYC), summing to 54 min.", "PBEsol+U single point, 5 runs (10 atoms, spin-polarised): from 7 s (4×4×4 k-mesh, light settings) to 25 s (432 k-points) on 4 vCPUs (AMD EPYC), summing to 58 s.", "PBEsol+U search for the lowest filling of the orbitals, 2 runs (10 atoms, 3×3×3 k-mesh, spin-polarised, light settings): 4 to 19 s each on 4 vCPUs (AMD EPYC).", "PBEsol+U relaxation (10 atoms, 98 k-points, spin-polarised, 6 steps): 25 s on 4 vCPUs (AMD EPYC).", "PBEsol+U single point with band energies (10 atoms, 432 k-points, bands at 93 k-points, spin-polarised): 13 s on 16 vCPUs (AMD EPYC).", "PBEsol+U single point with band energies, 2 runs (10 atoms, 432 k-points, spin-polarised): 19 s (bands at 15 k-points) and 22 s (bands at 31 k-points) on 4 vCPUs (AMD EPYC).", "PBEsol+U DFPT permittivity and Born charges with their ground state (10 atoms, 162 k-points, further k-points of its own for the field's response, spin-polarised): 30 s on 16 vCPUs (AMD EPYC).", "phonopy, phonon spectrum and thermal properties from given force constants (10 atoms): 5 s on 4 vCPUs (AMD EPYC).", "phonopy, phonon density of states from given force constants (10 atoms): 3 s on 4 vCPUs (AMD EPYC).", "phonopy, phonon dispersion from given force constants (10 atoms): 1 s on 4 vCPUs (AMD EPYC).", "Together these used 15 vCPU-hours."]}}